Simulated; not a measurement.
{"formula": "Li5ScSn6", "space_group": "P2/m", "property": "plasma frequency and Fermi velocity", "method": {"name": "r²SCAN", "program": "The DFT code and BoltzTraP2 26.3.1", "known_error": "In our tests on 28 metals, its plasma frequencies missed the measured ones by 13% in the median and were mostly too high, most of all in the magnets Fe and FeSn, at 1.7 and 2.6 times the measured."}, "notes": ["BoltzTraP2 interpolated the bands from 4700 irreducible k-points. The sums over the Fermi surface are at 300 K, without spin–orbit coupling. The plasma frequency is Drude's, unscreened. All electrons are taken to have one mean free path λ, which isn't calculated. Correlations that make electrons heavier are left out."], "structure": {"cell": {"a": 5.122, "b": 6.555, "c": 7.788, "beta": 107.36}, "sites": [["Li", "1a", 0, 0, 0], ["Li", "2m", 0.2394, 0, 0.6646], ["Li", "2n", 0.256, 0.5, 0.6722], ["Sc", "1b", 0, 0.5, 0], ["Sn", "2j", 0.5, 0.2363, 0], ["Sn", "4o", 0.2455, 0.2436, 0.3414]], "relaxed_in": "r²SCAN", "starting_structure": "a calculated one from the Alexandria database"}, "values": {"plasma_frequency_eV": 5.02, "rms_fermi_velocity_1e5_m_per_s": 8.31, "resistivity_times_mean_free_path_1e-16_ohm_m2": 17.3, "lowest_plasma_frequency_eV": 4.35, "highest_plasma_frequency_eV": 5.68, "resistivity_times_mean_free_path_along_best_axis_1e-16_ohm_m2": 14.3, "resistivity_times_mean_free_path_along_worst_axis_1e-16_ohm_m2": 20.7}, "ground_state": {"method": "r²SCAN", "program": "dft", "energy_above_hull_meV_per_atom": 15, "magnetic_order": "none"}, "notes_on_the_results": {"notes": ["The plasma frequency is 5.68 eV at 18° from c, 4.95 along b and 4.35 at 18° from the normal to the bc plane, with a root mean square of 5.02. On their own k-mesh, these sums have 0.29 states per eV and atom at the Fermi level.", "The resistivity times λ is 14.3 × 10⁻¹⁶ Ω m² at 19° from c, 18.1 along b and 20.7 at 19° from the normal to the bc plane, with a harmonic mean of 17.3."]}, "run_times": {"this_property": ["r²SCAN single point with band energies, 10 runs (12 atoms, 180 k-points): from 5 s (bands at 96 k-points) to 1.7 min (bands at 2,350 k-points) on 16 vCPUs, summing to 5.9 min.", "BoltzTraP2, band interpolation and Boltzmann transport, 4 runs (12 atoms, 5 bands): from 6 s (96 irreducible k-points) to 20 s (1,695 irreducible k-points) on 4 vCPUs, summing to 41 s.", "BoltzTraP2, band interpolation and Boltzmann transport (12 atoms, 5 bands, 4,700 irreducible k-points): 56 s on 32 vCPUs (AMD EPYC).", "Together these used 2.1 vCPU-hours."]}}